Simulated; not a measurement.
{"material": "amorphous Hf₀.₅Y₀.₅O₁.₀₇N₀.₄₆ on 4H-SiC", "family": "amorphous insulators on GaN and silicon carbide", "design": {"channel": "4H-SiC", "host": "Hf", "guest": "Y", "share": 0.5, "nitrogen": 0.3}, "what": "one periodic stack of amorphous Hf₀.₅Y₀.₅O₁.₀₇N₀.₄₆ and 4H-SiC(0001), with two interfaces", "formula": "Hf19Y19C120H24N21O47Si120", "method": "Quenched from the melt with the learned potential PET-MAD, and partly relaxed in r²SCAN with the channel's inner planes held. The barriers use this stack's line-up, HSE06 edges for the channel, and dielectric-dependent PBE0 edges for the vibrating glass. The channel is two mirrored halves, whose backs are capped with hydrogen and face each other across a gap.", "check_against_measurements": {"summary": "Barriers for holes were compared with 18 photoemission values from three groups, mostly of simple oxides on GaN. A change of insulator within one group's values was 0.63 eV off, against 1.03 eV for predicting no change, but among the metal oxides alone it was hardly better than predicting no change. Barriers for electrons failed the same check (1.6 eV off, no better than no change), and oxynitrides, the interface's own dipole and the other properties are unchecked.", "properties": {"barrier for holes": {"bar": "missed, with an error in a change of 0.63 eV, where 0.5 was allowed and predicting no change gives 1.03", "least_change_taken_as_resolved": "0.65 eV"}}, "failed": {"barrier for electrons": "an error in a change of 1.63 eV, against a bar of 0.50 and 1.60 for predicting no change"}}, "known_limit": "Against 12 measured cases on GaN and SiC, ten of this method's conduction edges were within about 0.8 eV, as often high as low. MgO's was about 3 eV too low, and that of an oxide of Al and Ti 1.5 eV too high. So a change in the barrier for electrons between insulators was no better than predicting none.", "caveats": ["By our own rule, a cell is partly crystallised if its cations' strongest Bragg peak is over half a perfect crystal's. Glassy ones have 0.15 to 0.4 of it, and some lie between.", "The hybrid's gaps of these glasses can miss those of real films by about 2 eV either way. Silica's is 9.9 eV against a measured 8.9 (Afanas'ev and Stesmans, 2000), and MgO's barriers on GaN are 2.3 eV for holes and 0.1 for electrons, against a measured 1.2 and 2.8 (Supardan and colleagues, 2019)."], "against_photoemission": "This very pair wasn't compared. In the check's Al₂Hf₂O₇ on 4H-SiC, the insulator's conduction edge over the channel's valence edge is 0.24 eV below one group's measured value, and the barrier for holes is 1.01 eV above one group's measured value. In the check's HfO₂ on 4H-SiC, the insulator's conduction edge over the channel's valence edge is 0.23 eV above one group's measured value, and the barrier for holes is 0.57 eV above one group's measured value. Nitrogen moves the valence edge, and this design may miss by another amount.", "quench_ps": 13.8, "partly_crystallised": false, "strongest_bragg_peak_of_the_cations": 0.348, "barriers_ev": {"electrons": 0.041, "holes": 1.001}, "r2scan_gap_at_one_k_point_ev": 1.502, "largest_force_left_ev_angstrom": 0.047, "structure_from_learned_potential": {"lattice_angstrom": [[9.228, 5.328, 0.0], [-9.228, 5.328, 0.0], [0.0, 0.0, 44.642]], "sites_fractional": [["Si", 0.9961, 0.5033, 0.6055], ["Si", 0.1612, 0.841, 0.6144], ["Si", 0.9938, 0.0003, 0.613], ["Si", 0.1693, 0.341, 0.6137], ["Si", 0.3234, 0.6668, 0.6165], ["Si", 0.3239, 0.1705, 0.6158], ["Si", 0.5026, 0.5014, 0.6145], ["Si", 0.6593, 0.8308, 0.6158], ["Si", 0.4961, 0.002, 0.6168], ["Si", 0.6606, 0.3296, 0.614], ["Si", 0.8365, 0.6694, 0.6142], ["Si", 0.8316, 0.1689, 0.6164], ["C", 0.1629, 0.6731, 0.5996], ["C", 0.3308, 0.0044, 0.6011], ["C", 0.1608, 0.1686, 0.5995], ["C", 0.3363, 0.506, 0.6003], ["C", 0.4936, 0.8335, 0.6015], ["C", 0.4957, 0.3325, 0.6002], ["C", 0.6675, 0.6688, 0.6005], ["C", 0.8268, 0.9997, 0.6009], ["C", 0.6642, 0.166, 0.6007], ["C", 0.8261, 0.4979, 0.599], ["C", 0.9975, 0.8369, 0.5988], ["C", 0.9985, 0.3358, 0.5995], ["Si", 0.1674, 0.6688, 0.5569], ["Si", 0.3333, 0.0012, 0.5584], ["Si", 0.1662, 0.1669, 0.5576], ["Si", 0.3347, 0.5016, 0.558], ["Si", 0.499, 0.8334, 0.5587], ["Si", 0.4986, 0.3326, 0.5579], ["Si", 0.6666, 0.6676, 0.558], ["Si", 0.8314, 0.9995, 0.5582], ["Si", 0.6657, 0.1656, 0.5582], ["Si", 0.8311, 0.4992, 0.5565], ["Si", 0.9997, 0.8345, 0.5572], ["Si", 0.9995, 0.3328, 0.5569], ["C", 0.1667, 0.5, 0.5435], ["C", 0.3333, 0.8333, 0.5435], ["C", 0.1667, 1.0, 0.5435], ["C", 0.3333, 0.3333, 0.5435], ["C", 0.5, 0.6667, 0.5435], ["C", 0.5, 0.1667, 0.5435], ["C", 0.6667, 0.5, 0.5435], ["C", 0.8333, 0.8333, 0.5435], ["C", 0.6667, 1.0, 0.5435], ["C", 0.8333, 0.3333, 0.5435], ["C", 0.0, 0.6667, 0.5435], ["C", 0.0, 0.1667, 0.5435], ["Si", 0.1667, 0.5, 0.5011], ["Si", 0.3333, 0.8333, 0.5011], ["Si", 0.1667, 1.0, 0.5011], ["Si", 0.3333, 0.3333, 0.5011], ["Si", 0.5, 0.6667, 0.5011], ["Si", 0.5, 0.1667, 0.5011], ["Si", 0.6667, 0.5, 0.5011], ["Si", 0.8333, 0.8333, 0.5011], ["Si", 0.6667, 1.0, 0.5011], ["Si", 0.8333, 0.3333, 0.5011], ["Si", 0.0, 0.6667, 0.5011], ["Si", 0.0, 0.1667, 0.5011], ["C", 0.1667, 0.6667, 0.4869], ["C", 0.3333, 0.0, 0.4869], ["C", 0.1667, 0.1667, 0.4869], ["C", 0.3333, 0.5, 0.4869], ["C", 0.5, 0.8333, 0.4869], ["C", 0.5, 0.3333, 0.4869], ["C", 0.6667, 0.6667, 0.4869], ["C", 0.8333, 0.0, 0.4869], ["C", 0.6667, 0.1667, 0.4869], ["C", 0.8333, 0.5, 0.4869], ["C", 0.0, 0.8333, 0.4869], ["C", 0.0, 0.3333, 0.4869], ["Si", 0.1667, 0.6667, 0.4446], ["Si", 0.3333, 0.0, 0.4446], ["Si", 0.1667, 0.1667, 0.4446], ["Si", 0.3333, 0.5, 0.4446], ["Si", 0.5, 0.8333, 0.4446], ["Si", 0.5, 0.3333, 0.4446], ["Si", 0.6667, 0.6667, 0.4446], ["Si", 0.8333, 0.0, 0.4446], ["Si", 0.6667, 0.1667, 0.4446], ["Si", 0.8333, 0.5, 0.4446], ["Si", 0.0, 0.8333, 0.4446], ["Si", 0.0, 0.3333, 0.4446], ["C", 1.0, 0.5, 0.4307], ["C", 0.1667, 0.8333, 0.4307], ["C", 0.0, 0.0, 0.4307], ["C", 0.1667, 0.3333, 0.4307], ["C", 0.3333, 0.6667, 0.4307], ["C", 0.3333, 0.1667, 0.4307], ["C", 0.5, 0.5, 0.4307], ["C", 0.6667, 0.8333, 0.4307], ["C", 0.5, 1.0, 0.4307], ["C", 0.6667, 0.3333, 0.4307], ["C", 0.8333, 0.6667, 0.4307], ["C", 0.8333, 0.1667, 0.4307], ["Si", 1.0, 0.5, 0.3883], ["Si", 0.1667, 0.8333, 0.3883], ["Si", 0.0, 0.0, 0.3883], ["Si", 0.1667, 0.3333, 0.3883], ["Si", 0.3333, 0.6667, 0.3883], ["Si", 0.3333, 0.1667, 0.3883], ["Si", 0.5, 0.5, 0.3883], ["Si", 0.6667, 0.8333, 0.3883], ["Si", 0.5, 1.0, 0.3883], ["Si", 0.6667, 0.3333, 0.3883], ["Si", 0.8333, 0.6667, 0.3883], ["Si", 0.8333, 0.1667, 0.3883], ["C", 0.1667, 0.6667, 0.3741], ["C", 0.3333, 0.0, 0.3741], ["C", 0.1667, 0.1667, 0.3741], ["C", 0.3333, 0.5, 0.3741], ["C", 0.5, 0.8333, 0.3741], ["C", 0.5, 0.3333, 0.3741], ["C", 0.6667, 0.6667, 0.3741], ["C", 0.8333, 0.0, 0.3741], ["C", 0.6667, 0.1667, 0.3741], ["C", 0.8333, 0.5, 0.3741], ["C", 0.0, 0.8333, 0.3741], ["C", 0.0, 0.3333, 0.3741], ["H", 0.1667, 0.6667, 0.3502], ["H", 0.3333, 0.0, 0.3502], ["H", 0.1667, 0.1667, 0.3502], ["H", 0.3333, 0.5, 0.3502], ["H", 0.5, 0.8333, 0.3502], ["H", 0.5, 0.3333, 0.3502], ["H", 0.6667, 0.6667, 0.3502], ["H", 0.8333, 0.0, 0.3502], ["H", 0.6667, 0.1667, 0.3502], ["H", 0.8333, 0.5, 0.3502], ["H", 0.0, 0.8333, 0.3502], ["H", 0.0, 0.3333, 0.3502], ["Si", 0.005, 0.4995, 0.0018], ["Si", 0.1713, 0.8344, 0.0001], ["Si", 0.9998, 0.0028, 0.9997], ["Si", 0.1651, 0.3327, 0.0012], ["Si", 0.3361, 0.6666, 0.9989], ["Si", 0.3337, 0.168, 0.997], ["Si", 0.5059, 0.499, 0.9988], ["Si", 0.6676, 0.8322, 0.0011], ["Si", 0.5042, 0.0044, 0.0008], ["Si", 0.6679, 0.3345, 0.0002], ["Si", 0.8381, 0.6632, 0.9994], ["Si", 0.834, 0.1702, 0.0007], ["C", 0.1707, 0.6681, 0.0142], ["C", 0.3347, 0.0027, 0.0134], ["C", 0.1678, 0.1665, 0.0134], ["C", 0.3372, 0.5001, 0.0128], ["C", 0.5005, 0.8335, 0.0141], ["C", 0.4998, 0.3319, 0.0134], ["C", 0.6708, 0.665, 0.0134], ["C", 0.8342, 0.0011, 0.0142], ["C", 0.668, 0.1695, 0.0147], ["C", 0.8363, 0.4989, 0.0145], ["C", 0.002, 0.8346, 0.0126], ["C", 0.0016, 0.3336, 0.0155], ["Si", 0.1679, 0.6673, 0.0565], ["Si", 0.3335, 0.001, 0.056], ["Si", 0.1671, 0.1665, 0.0561], ["Si", 0.3344, 0.5002, 0.056], ["Si", 0.4996, 0.8332, 0.0564], ["Si", 0.4994, 0.3327, 0.056], ["Si", 0.6673, 0.6659, 0.0562], ["Si", 0.8337, 0.0003, 0.0565], ["Si", 0.6668, 0.1673, 0.0567], ["Si", 0.8336, 0.4997, 0.0566], ["Si", 0.0002, 0.8336, 0.056], ["Si", 0.0001, 0.3332, 0.0571], ["C", 0.1667, 0.5, 0.0704], ["C", 0.3333, 0.8333, 0.0704], ["C", 0.1667, 1.0, 0.0704], ["C", 0.3333, 0.3333, 0.0704], ["C", 0.5, 0.6667, 0.0704], ["C", 0.5, 0.1667, 0.0704], ["C", 0.6667, 0.5, 0.0704], ["C", 0.8333, 0.8333, 0.0704], ["C", 0.6667, 1.0, 0.0704], ["C", 0.8333, 0.3333, 0.0704], ["C", 0.0, 0.6667, 0.0704], ["C", 0.0, 0.1667, 0.0704], ["Si", 0.1667, 0.5, 0.1128], ["Si", 0.3333, 0.8333, 0.1128], ["Si", 0.1667, 1.0, 0.1128], ["Si", 0.3333, 0.3333, 0.1128], ["Si", 0.5, 0.6667, 0.1128], ["Si", 0.5, 0.1667, 0.1128], ["Si", 0.6667, 0.5, 0.1128], ["Si", 0.8333, 0.8333, 0.1128], ["Si", 0.6667, 1.0, 0.1128], ["Si", 0.8333, 0.3333, 0.1128], ["Si", 0.0, 0.6667, 0.1128], ["Si", 0.0, 0.1667, 0.1128], ["C", 0.1667, 0.6667, 0.1269], ["C", 0.3333, 0.0, 0.1269], ["C", 0.1667, 0.1667, 0.1269], ["C", 0.3333, 0.5, 0.1269], ["C", 0.5, 0.8333, 0.1269], ["C", 0.5, 0.3333, 0.1269], ["C", 0.6667, 0.6667, 0.1269], ["C", 0.8333, 0.0, 0.1269], ["C", 0.6667, 0.1667, 0.1269], ["C", 0.8333, 0.5, 0.1269], ["C", 0.0, 0.8333, 0.1269], ["C", 0.0, 0.3333, 0.1269], ["Si", 0.1667, 0.6667, 0.1692], ["Si", 0.3333, 0.0, 0.1692], ["Si", 0.1667, 0.1667, 0.1692], ["Si", 0.3333, 0.5, 0.1692], ["Si", 0.5, 0.8333, 0.1692], ["Si", 0.5, 0.3333, 0.1692], ["Si", 0.6667, 0.6667, 0.1692], ["Si", 0.8333, 0.0, 0.1692], ["Si", 0.6667, 0.1667, 0.1692], ["Si", 0.8333, 0.5, 0.1692], ["Si", 0.0, 0.8333, 0.1692], ["Si", 0.0, 0.3333, 0.1692], ["C", 1.0, 0.5, 0.1832], ["C", 0.1667, 0.8333, 0.1832], ["C", 0.0, 0.0, 0.1832], ["C", 0.1667, 0.3333, 0.1832], ["C", 0.3333, 0.6667, 0.1832], ["C", 0.3333, 0.1667, 0.1832], ["C", 0.5, 0.5, 0.1832], ["C", 0.6667, 0.8333, 0.1832], ["C", 0.5, 1.0, 0.1832], ["C", 0.6667, 0.3333, 0.1832], ["C", 0.8333, 0.6667, 0.1832], ["C", 0.8333, 0.1667, 0.1832], ["Si", 1.0, 0.5, 0.2256], ["Si", 0.1667, 0.8333, 0.2256], ["Si", 0.0, 0.0, 0.2256], ["Si", 0.1667, 0.3333, 0.2256], ["Si", 0.3333, 0.6667, 0.2256], ["Si", 0.3333, 0.1667, 0.2256], ["Si", 0.5, 0.5, 0.2256], ["Si", 0.6667, 0.8333, 0.2256], ["Si", 0.5, 1.0, 0.2256], ["Si", 0.6667, 0.3333, 0.2256], ["Si", 0.8333, 0.6667, 0.2256], ["Si", 0.8333, 0.1667, 0.2256], ["C", 0.1667, 0.6667, 0.2397], ["C", 0.3333, 0.0, 0.2397], ["C", 0.1667, 0.1667, 0.2397], ["C", 0.3333, 0.5, 0.2397], ["C", 0.5, 0.8333, 0.2397], ["C", 0.5, 0.3333, 0.2397], ["C", 0.6667, 0.6667, 0.2397], ["C", 0.8333, 0.0, 0.2397], ["C", 0.6667, 0.1667, 0.2397], ["C", 0.8333, 0.5, 0.2397], ["C", 0.0, 0.8333, 0.2397], ["C", 0.0, 0.3333, 0.2397], ["H", 0.1667, 0.6667, 0.2637], ["H", 0.3333, 0.0, 0.2637], ["H", 0.1667, 0.1667, 0.2637], ["H", 0.3333, 0.5, 0.2637], ["H", 0.5, 0.8333, 0.2637], ["H", 0.5, 0.3333, 0.2637], ["H", 0.6667, 0.6667, 0.2637], ["H", 0.8333, 0.0, 0.2637], ["H", 0.6667, 0.1667, 0.2637], ["H", 0.8333, 0.5, 0.2637], ["H", 0.0, 0.8333, 0.2637], ["H", 0.0, 0.3333, 0.2637], ["N", 0.0838, 0.7632, 0.7132], ["N", 0.3155, 0.3854, 0.9161], ["Hf", 0.1989, 0.425, 0.7404], ["Hf", 0.1249, 0.1814, 0.6751], ["O", 0.2389, 0.0428, 0.8298], ["Hf", 0.659, 0.2922, 0.8634], ["O", 0.1476, 0.3296, 0.9643], ["O", 0.6903, 0.3637, 0.9083], ["N", 0.9284, 0.3755, 0.7634], ["N", 0.6594, 0.2778, 0.8138], ["O", 0.5713, 0.605, 0.8819], ["Y", 0.9336, 0.1217, 0.7522], ["O", 0.6591, 0.9317, 0.8575], ["N", 0.8464, 0.1817, 0.6541], ["Y", 0.6811, 0.0097, 0.6818], ["O", 0.8299, 0.1764, 0.9649], ["O", 0.6436, 0.8207, 0.6529], ["N", 0.308, 0.1798, 0.6545], ["O", 0.7317, 0.129, 0.7267], ["N", 0.2947, 0.8787, 0.898], ["Y", 0.0136, 0.8468, 0.8155], ["Hf", 0.1851, 0.4918, 0.9329], ["O", 0.7935, 0.8125, 0.9144], ["Hf", 0.749, 0.3201, 0.7377], ["Hf", 0.4865, 0.3282, 0.9316], ["O", 0.1402, 0.0325, 0.9029], ["N", 0.189, 0.2651, 0.7633], ["O", 0.4837, 0.0498, 0.8549], ["Hf", 0.292, 0.0385, 0.8744], ["N", 0.2322, 0.6214, 0.7593], ["Hf", 0.1556, 0.189, 0.9315], ["N", 0.3316, 0.1808, 0.9581], ["O", 0.5221, 0.5056, 0.6514], ["O", 0.5055, 0.0112, 0.9642], ["O", 0.6533, 0.3287, 0.6509], ["Y", 0.1725, 0.9729, 0.7433], ["Y", 0.4536, 0.3523, 0.7471], ["O", 0.7851, 0.7244, 0.7057], ["O", 0.8449, 0.2886, 0.8594], ["O", 0.9798, 0.9446, 0.7723], ["Y", 0.0026, 0.3979, 0.672], ["O", 0.4409, 0.8595, 0.7898], ["Hf", 0.8723, 0.3092, 0.8077], ["Hf", 0.4525, 0.8458, 0.8721], ["O", 0.043, 0.0156, 0.7096], ["N", 0.0676, 0.2977, 0.7079], ["Hf", 0.9781, 0.8261, 0.6812], ["Y", 0.5343, 0.6668, 0.9284], ["Hf", 0.856, 0.4841, 0.9357], ["Y", 0.4571, 0.0667, 0.8052], ["Y", 0.9276, 0.1217, 0.8607], ["O", 0.6642, 0.8302, 0.762], ["Y", 0.7028, 0.5157, 0.6815], ["Y", 0.7766, 0.0103, 0.9337], ["Hf", 0.3629, 0.8551, 0.9385], ["O", 0.0653, 0.489, 0.8219], ["Y", 0.794, 0.7263, 0.7545], ["N", 0.6867, 0.4752, 0.7629], ["Hf", 0.464, 0.1675, 0.6763], ["O", 0.1385, 0.7587, 0.8402], ["O", 0.451, 0.4178, 0.8188], ["O", 0.3208, 0.6274, 0.8989], ["O", 0.0117, 0.4685, 0.9099], ["O", 0.5469, 0.8794, 0.9146], ["O", 0.3473, 0.0361, 0.7093], ["N", 0.1683, 0.3537, 0.651], ["N", 0.4948, 0.0116, 0.6558], ["O", 0.5239, 0.5008, 0.9614], ["O", 0.8561, 0.6509, 0.9623], ["Hf", 0.7818, 0.7025, 0.8762], ["O", 0.7558, 0.7055, 0.8065], ["O", 0.6709, 0.3503, 0.9632], ["O", 0.4777, 0.8192, 0.7078], ["N", 0.4188, 0.5429, 0.73], ["O", 0.9996, 0.0108, 0.962], ["O", 0.9181, 0.6527, 0.9029], ["O", 0.9922, 0.9948, 0.6507], ["O", 0.8722, 0.462, 0.7077], ["O", 0.1531, 0.8519, 0.651], ["O", 0.1556, 0.2763, 0.8494], ["Y", 0.2361, 0.23, 0.8086], ["O", 0.6641, 0.8273, 0.9649], ["Hf", 0.0413, 0.6083, 0.7456], ["Y", 0.3482, 0.4768, 0.8654], ["N", 0.7708, 0.5171, 0.8517], ["O", 0.367, 0.6857, 0.8401], ["O", 0.4438, 0.2391, 0.8865], ["N", 0.8651, 0.116, 0.8058], ["Y", 0.6906, 0.8805, 0.8119], ["Hf", 0.457, 0.744, 0.7485], ["Hf", 0.2173, 0.6858, 0.8059], ["O", 0.9741, 0.1608, 0.9092], ["O", 0.5686, 0.3142, 0.7108], ["O", 0.0132, 0.4962, 0.9649], ["N", 0.2947, 0.6614, 0.6542], ["Hf", 0.6587, 0.481, 0.8095], ["O", 0.1797, 0.8341, 0.9627], ["Y", 0.4482, 0.6244, 0.6782], ["N", 0.8623, 0.6651, 0.651], ["Y", 0.0021, 0.5537, 0.8656], ["Y", 0.2905, 0.8278, 0.6841], ["Y", 0.0121, 0.8423, 0.9326], ["N", 0.0757, 0.7418, 0.7796], ["N", 0.3319, 0.6633, 0.9596], ["O", 0.3647, 0.1444, 0.7727], ["O", 0.8958, 0.8879, 0.8526]]}, "structure_after_r2scan": {"lattice_angstrom": [[9.228, 5.328, 0.0], [-9.228, 5.328, 0.0], [0.0, 0.0, 44.642]], "sites_fractional": [["Si", 0.9967, 0.5016, 0.6046], ["Si", 0.1619, 0.8384, 0.6144], ["Si", 0.9954, 0.9987, 0.6134], ["Si", 0.1693, 0.3355, 0.6135], ["Si", 0.3235, 0.6623, 0.6167], ["Si", 0.3271, 0.1688, 0.6151], ["Si", 0.5038, 0.4994, 0.6143], ["Si", 0.6604, 0.8287, 0.6155], ["Si", 0.4968, 0.9987, 0.6165], ["Si", 0.6607, 0.3275, 0.6134], ["Si", 0.8374, 0.6676, 0.6143], ["Si", 0.8302, 0.1678, 0.6161], ["C", 0.1636, 0.6706, 0.5998], ["C", 0.3317, 0.0017, 0.601], ["C", 0.1618, 0.1654, 0.5993], ["C", 0.3361, 0.5025, 0.6005], ["C", 0.494, 0.8304, 0.6015], ["C", 0.4969, 0.3316, 0.5998], ["C", 0.6683, 0.6672, 0.6004], ["C", 0.8283, 0.9987, 0.6012], ["C", 0.6636, 0.1638, 0.6002], ["C", 0.8269, 0.496, 0.599], ["C", 0.9982, 0.8352, 0.599], ["C", 0.999, 0.3343, 0.5996], ["Si", 0.1675, 0.6684, 0.5568], ["Si", 0.3333, 0.0008, 0.5583], ["Si", 0.1664, 0.1661, 0.5575], ["Si", 0.335, 0.501, 0.5581], ["Si", 0.499, 0.8326, 0.5587], ["Si", 0.4987, 0.3323, 0.5577], ["Si", 0.667, 0.6674, 0.5581], ["Si", 0.8316, 0.9992, 0.5583], ["Si", 0.6653, 0.165, 0.5581], ["Si", 0.8312, 0.4989, 0.5564], ["Si", 0.9998, 0.8344, 0.5573], ["Si", 0.9995, 0.3327, 0.5567], ["C", 0.1667, 0.5, 0.5435], ["C", 0.3333, 0.8333, 0.5435], ["C", 0.1667, 1.0, 0.5435], ["C", 0.3333, 0.3333, 0.5435], ["C", 0.5, 0.6667, 0.5435], ["C", 0.5, 0.1667, 0.5435], ["C", 0.6667, 0.5, 0.5435], ["C", 0.8333, 0.8333, 0.5435], ["C", 0.6667, 1.0, 0.5435], ["C", 0.8333, 0.3333, 0.5435], ["C", 0.0, 0.6667, 0.5435], ["C", 0.0, 0.1667, 0.5435], ["Si", 0.1667, 0.5, 0.5011], ["Si", 0.3333, 0.8333, 0.5011], ["Si", 0.1667, 1.0, 0.5011], ["Si", 0.3333, 0.3333, 0.5011], ["Si", 0.5, 0.6667, 0.5011], ["Si", 0.5, 0.1667, 0.5011], ["Si", 0.6667, 0.5, 0.5011], ["Si", 0.8333, 0.8333, 0.5011], ["Si", 0.6667, 1.0, 0.5011], ["Si", 0.8333, 0.3333, 0.5011], ["Si", 0.0, 0.6667, 0.5011], ["Si", 0.0, 0.1667, 0.5011], ["C", 0.1667, 0.6667, 0.4869], ["C", 0.3333, 0.0, 0.4869], ["C", 0.1667, 0.1667, 0.4869], ["C", 0.3333, 0.5, 0.4869], ["C", 0.5, 0.8333, 0.4869], ["C", 0.5, 0.3333, 0.4869], ["C", 0.6667, 0.6667, 0.4869], ["C", 0.8333, 0.0, 0.4869], ["C", 0.6667, 0.1667, 0.4869], ["C", 0.8333, 0.5, 0.4869], ["C", 0.0, 0.8333, 0.4869], ["C", 0.0, 0.3333, 0.4869], ["Si", 0.1667, 0.6667, 0.4446], ["Si", 0.3333, 0.0, 0.4446], ["Si", 0.1667, 0.1667, 0.4446], ["Si", 0.3333, 0.5, 0.4446], ["Si", 0.5, 0.8333, 0.4446], ["Si", 0.5, 0.3333, 0.4446], ["Si", 0.6667, 0.6667, 0.4446], ["Si", 0.8333, 0.0, 0.4446], ["Si", 0.6667, 0.1667, 0.4446], ["Si", 0.8333, 0.5, 0.4446], ["Si", 0.0, 0.8333, 0.4446], ["Si", 0.0, 0.3333, 0.4446], ["C", 1.0, 0.5, 0.4307], ["C", 0.1667, 0.8333, 0.4307], ["C", 0.0, 0.0, 0.4307], ["C", 0.1667, 0.3333, 0.4307], ["C", 0.3333, 0.6667, 0.4307], ["C", 0.3333, 0.1667, 0.4307], ["C", 0.5, 0.5, 0.4307], ["C", 0.6667, 0.8333, 0.4307], ["C", 0.5, 1.0, 0.4307], ["C", 0.6667, 0.3333, 0.4307], ["C", 0.8333, 0.6667, 0.4307], ["C", 0.8333, 0.1667, 0.4307], ["Si", 1.0, 0.5, 0.3883], ["Si", 0.1667, 0.8333, 0.3883], ["Si", 0.0, 0.0, 0.3883], ["Si", 0.1667, 0.3333, 0.3883], ["Si", 0.3333, 0.6667, 0.3883], ["Si", 0.3333, 0.1667, 0.3883], ["Si", 0.5, 0.5, 0.3883], ["Si", 0.6667, 0.8333, 0.3883], ["Si", 0.5, 1.0, 0.3883], ["Si", 0.6667, 0.3333, 0.3883], ["Si", 0.8333, 0.6667, 0.3883], ["Si", 0.8333, 0.1667, 0.3883], ["C", 0.1667, 0.6667, 0.3741], ["C", 0.3333, 0.0, 0.3741], ["C", 0.1667, 0.1667, 0.3741], ["C", 0.3333, 0.5, 0.3741], ["C", 0.5, 0.8333, 0.3741], ["C", 0.5, 0.3333, 0.3741], ["C", 0.6667, 0.6667, 0.3741], ["C", 0.8333, 0.0, 0.3741], ["C", 0.6667, 0.1667, 0.3741], ["C", 0.8333, 0.5, 0.3741], ["C", 0.0, 0.8333, 0.3741], ["C", 0.0, 0.3333, 0.3741], ["H", 0.1667, 0.6667, 0.3502], ["H", 0.3333, 0.0, 0.3502], ["H", 0.1667, 0.1667, 0.3502], ["H", 0.3333, 0.5, 0.3502], ["H", 0.5, 0.8333, 0.3502], ["H", 0.5, 0.3333, 0.3502], ["H", 0.6667, 0.6667, 0.3502], ["H", 0.8333, 0.0, 0.3502], ["H", 0.6667, 0.1667, 0.3502], ["H", 0.8333, 0.5, 0.3502], ["H", 0.0, 0.8333, 0.3502], ["H", 0.0, 0.3333, 0.3502], ["Si", 0.0057, 0.4988, 0.0018], ["Si", 0.1719, 0.8335, 0.0001], ["Si", 0.0002, 0.0015, 0.9997], ["Si", 0.1649, 0.3312, 0.0011], ["Si", 0.3362, 0.6652, 0.9988], ["Si", 0.3348, 0.1669, 0.9972], ["Si", 0.5061, 0.4982, 0.9989], ["Si", 0.6684, 0.8314, 0.001], ["Si", 0.5049, 0.0037, 0.0008], ["Si", 0.6679, 0.3337, 0.0003], ["Si", 0.8382, 0.6617, 0.9993], ["Si", 0.8343, 0.1697, 0.0004], ["C", 0.171, 0.6675, 0.0142], ["C", 0.3355, 0.0017, 0.0135], ["C", 0.1682, 0.1656, 0.0133], ["C", 0.337, 0.4987, 0.0127], ["C", 0.5014, 0.8329, 0.0139], ["C", 0.5004, 0.3315, 0.0135], ["C", 0.6712, 0.6645, 0.0135], ["C", 0.8346, 0.0006, 0.014], ["C", 0.6685, 0.169, 0.0147], ["C", 0.8367, 0.4979, 0.0144], ["C", 0.0025, 0.8335, 0.0126], ["C", 0.0019, 0.3326, 0.0155], ["Si", 0.1679, 0.6671, 0.0564], ["Si", 0.3336, 0.0008, 0.056], ["Si", 0.1671, 0.1663, 0.056], ["Si", 0.3343, 0.5, 0.0559], ["Si", 0.4996, 0.833, 0.0562], ["Si", 0.4995, 0.3325, 0.056], ["Si", 0.6675, 0.6658, 0.0561], ["Si", 0.8337, 0.0003, 0.0563], ["Si", 0.6668, 0.1672, 0.0566], ["Si", 0.8336, 0.4994, 0.0565], ["Si", 0.0002, 0.8333, 0.0559], ["Si", 1.0, 0.3329, 0.057], ["C", 0.1667, 0.5, 0.0704], ["C", 0.3333, 0.8333, 0.0704], ["C", 0.1667, 1.0, 0.0704], ["C", 0.3333, 0.3333, 0.0704], ["C", 0.5, 0.6667, 0.0704], ["C", 0.5, 0.1667, 0.0704], ["C", 0.6667, 0.5, 0.0704], ["C", 0.8333, 0.8333, 0.0704], ["C", 0.6667, 1.0, 0.0704], ["C", 0.8333, 0.3333, 0.0704], ["C", 0.0, 0.6667, 0.0704], ["C", 0.0, 0.1667, 0.0704], ["Si", 0.1667, 0.5, 0.1128], ["Si", 0.3333, 0.8333, 0.1128], ["Si", 0.1667, 1.0, 0.1128], ["Si", 0.3333, 0.3333, 0.1128], ["Si", 0.5, 0.6667, 0.1128], ["Si", 0.5, 0.1667, 0.1128], ["Si", 0.6667, 0.5, 0.1128], ["Si", 0.8333, 0.8333, 0.1128], ["Si", 0.6667, 1.0, 0.1128], ["Si", 0.8333, 0.3333, 0.1128], ["Si", 0.0, 0.6667, 0.1128], ["Si", 0.0, 0.1667, 0.1128], ["C", 0.1667, 0.6667, 0.1269], ["C", 0.3333, 0.0, 0.1269], ["C", 0.1667, 0.1667, 0.1269], ["C", 0.3333, 0.5, 0.1269], ["C", 0.5, 0.8333, 0.1269], ["C", 0.5, 0.3333, 0.1269], ["C", 0.6667, 0.6667, 0.1269], ["C", 0.8333, 0.0, 0.1269], ["C", 0.6667, 0.1667, 0.1269], ["C", 0.8333, 0.5, 0.1269], ["C", 0.0, 0.8333, 0.1269], ["C", 0.0, 0.3333, 0.1269], ["Si", 0.1667, 0.6667, 0.1692], ["Si", 0.3333, 0.0, 0.1692], ["Si", 0.1667, 0.1667, 0.1692], ["Si", 0.3333, 0.5, 0.1692], ["Si", 0.5, 0.8333, 0.1692], ["Si", 0.5, 0.3333, 0.1692], ["Si", 0.6667, 0.6667, 0.1692], ["Si", 0.8333, 0.0, 0.1692], ["Si", 0.6667, 0.1667, 0.1692], ["Si", 0.8333, 0.5, 0.1692], ["Si", 0.0, 0.8333, 0.1692], ["Si", 0.0, 0.3333, 0.1692], ["C", 1.0, 0.5, 0.1832], ["C", 0.1667, 0.8333, 0.1832], ["C", 0.0, 0.0, 0.1832], ["C", 0.1667, 0.3333, 0.1832], ["C", 0.3333, 0.6667, 0.1832], ["C", 0.3333, 0.1667, 0.1832], ["C", 0.5, 0.5, 0.1832], ["C", 0.6667, 0.8333, 0.1832], ["C", 0.5, 1.0, 0.1832], ["C", 0.6667, 0.3333, 0.1832], ["C", 0.8333, 0.6667, 0.1832], ["C", 0.8333, 0.1667, 0.1832], ["Si", 1.0, 0.5, 0.2256], ["Si", 0.1667, 0.8333, 0.2256], ["Si", 0.0, 0.0, 0.2256], ["Si", 0.1667, 0.3333, 0.2256], ["Si", 0.3333, 0.6667, 0.2256], ["Si", 0.3333, 0.1667, 0.2256], ["Si", 0.5, 0.5, 0.2256], ["Si", 0.6667, 0.8333, 0.2256], ["Si", 0.5, 1.0, 0.2256], ["Si", 0.6667, 0.3333, 0.2256], ["Si", 0.8333, 0.6667, 0.2256], ["Si", 0.8333, 0.1667, 0.2256], ["C", 0.1667, 0.6667, 0.2397], ["C", 0.3333, 0.0, 0.2397], ["C", 0.1667, 0.1667, 0.2397], ["C", 0.3333, 0.5, 0.2397], ["C", 0.5, 0.8333, 0.2397], ["C", 0.5, 0.3333, 0.2397], ["C", 0.6667, 0.6667, 0.2397], ["C", 0.8333, 0.0, 0.2397], ["C", 0.6667, 0.1667, 0.2397], ["C", 0.8333, 0.5, 0.2397], ["C", 0.0, 0.8333, 0.2397], ["C", 0.0, 0.3333, 0.2397], ["H", 0.1667, 0.6667, 0.2637], ["H", 0.3333, 0.0, 0.2637], ["H", 0.1667, 0.1667, 0.2637], ["H", 0.3333, 0.5, 0.2637], ["H", 0.5, 0.8333, 0.2637], ["H", 0.5, 0.3333, 0.2637], ["H", 0.6667, 0.6667, 0.2637], ["H", 0.8333, 0.0, 0.2637], ["H", 0.6667, 0.1667, 0.2637], ["H", 0.8333, 0.5, 0.2637], ["H", 0.0, 0.8333, 0.2637], ["H", 0.0, 0.3333, 0.2637], ["N", 0.0888, 0.7585, 0.7137], ["N", 0.3177, 0.3792, 0.9163], ["Hf", 0.202, 0.4127, 0.7413], ["Hf", 0.1391, 0.1759, 0.6761], ["O", 0.2432, 0.0292, 0.83], ["Hf", 0.6638, 0.2783, 0.8637], ["O", 0.1486, 0.3259, 0.9642], ["O", 0.6992, 0.3495, 0.9081], ["N", 0.9395, 0.3658, 0.7633], ["N", 0.6656, 0.2659, 0.8139], ["O", 0.5748, 0.5865, 0.8834], ["Y", 0.9354, 0.1062, 0.7525], ["O", 0.6612, 0.9171, 0.8576], ["N", 0.839, 0.1836, 0.6538], ["Y", 0.6879, 0.0058, 0.6815], ["O", 0.8307, 0.1762, 0.9645], ["O", 0.6457, 0.8176, 0.6526], ["N", 0.3166, 0.1767, 0.6538], ["O", 0.7388, 0.1226, 0.7262], ["N", 0.2981, 0.8716, 0.898], ["Y", 0.0185, 0.8322, 0.816], ["Hf", 0.1913, 0.4881, 0.9329], ["O", 0.7954, 0.8073, 0.9139], ["Hf", 0.7593, 0.3147, 0.7376], ["Hf", 0.4895, 0.3235, 0.9321], ["O", 0.1446, 0.0269, 0.9031], ["N", 0.196, 0.2489, 0.7621], ["O", 0.4887, 0.0408, 0.8556], ["Hf", 0.2963, 0.0323, 0.8749], ["N", 0.2423, 0.6149, 0.7597], ["Hf", 0.1564, 0.1833, 0.9315], ["N", 0.3341, 0.1778, 0.9581], ["O", 0.525, 0.5034, 0.6513], ["O", 0.508, 0.011, 0.9641], ["O", 0.6527, 0.3258, 0.6502], ["Y", 0.1759, 0.9674, 0.744], ["Y", 0.4595, 0.3397, 0.7472], ["O", 0.7891, 0.715, 0.706], ["O", 0.851, 0.2774, 0.8592], ["O", 0.9871, 0.9349, 0.7736], ["Y", 0.0094, 0.3901, 0.6724], ["O", 0.4563, 0.8499, 0.7904], ["Hf", 0.8788, 0.2973, 0.8078], ["Hf", 0.4532, 0.8333, 0.8725], ["O", 0.0387, 0.0059, 0.7104], ["N", 0.0777, 0.2923, 0.7077], ["Hf", 0.9805, 0.8207, 0.6817], ["Y", 0.5402, 0.6638, 0.9286], ["Hf", 0.8594, 0.4772, 0.936], ["Y", 0.4614, 0.0531, 0.8056], ["Y", 0.9309, 0.1056, 0.8607], ["O", 0.677, 0.8267, 0.7607], ["Y", 0.7065, 0.5094, 0.6814], ["Y", 0.7778, 0.0081, 0.9338], ["Hf", 0.3649, 0.8536, 0.939], ["O", 0.0741, 0.475, 0.8224], ["Y", 0.8024, 0.7164, 0.7549], ["N", 0.694, 0.4636, 0.7631], ["Hf", 0.4706, 0.1627, 0.6757], ["O", 0.1464, 0.7447, 0.8402], ["O", 0.4552, 0.4026, 0.8179], ["O", 0.3274, 0.6203, 0.8981], ["O", 0.0167, 0.4621, 0.9103], ["O", 0.5482, 0.8745, 0.9147], ["O", 0.3443, 0.0365, 0.7084], ["N", 0.1644, 0.3366, 0.6507], ["N", 0.4966, 0.005, 0.6556], ["O", 0.5245, 0.4983, 0.9617], ["O", 0.8567, 0.6475, 0.9624], ["Hf", 0.7845, 0.6908, 0.8765], ["O", 0.7551, 0.6925, 0.8062], ["O", 0.6696, 0.3487, 0.9632], ["O", 0.4796, 0.8132, 0.7082], ["N", 0.4256, 0.5336, 0.7299], ["O", 0.0003, 0.0075, 0.962], ["O", 0.9191, 0.6438, 0.9034], ["O", 0.9983, 0.9944, 0.6512], ["O", 0.8831, 0.458, 0.7079], ["O", 0.1547, 0.846, 0.6511], ["O", 0.1602, 0.2584, 0.8495], ["Y", 0.24, 0.2143, 0.8083], ["O", 0.6674, 0.8255, 0.9648], ["Hf", 0.0525, 0.6021, 0.7457], ["Y", 0.352, 0.4634, 0.8655], ["N", 0.7792, 0.5075, 0.8513], ["O", 0.375, 0.673, 0.8395], ["O", 0.4494, 0.2322, 0.8869], ["N", 0.8677, 0.1039, 0.8055], ["Y", 0.6871, 0.8676, 0.8112], ["Hf", 0.4662, 0.7347, 0.7483], ["Hf", 0.2243, 0.6709, 0.8066], ["O", 0.9753, 0.1524, 0.9089], ["O", 0.5787, 0.306, 0.7108], ["O", 0.0166, 0.4959, 0.9651], ["N", 0.293, 0.6513, 0.6545], ["Hf", 0.6634, 0.4691, 0.8095], ["O", 0.1825, 0.8343, 0.9627], ["Y", 0.4535, 0.6215, 0.6784], ["N", 0.8638, 0.6616, 0.651], ["Y", 0.0054, 0.5404, 0.8658], ["Y", 0.293, 0.8231, 0.684], ["Y", 0.0104, 0.8365, 0.9328], ["N", 0.0802, 0.7297, 0.7799], ["N", 0.3351, 0.6614, 0.9594], ["O", 0.3706, 0.1318, 0.773], ["O", 0.9031, 0.8747, 0.8531]]}, "definitions": "The barrier for holes is the channel's valence edge less the insulator's, and that for electrons is the insulator's conduction edge less the channel's. By our own rule, the glass's valence edge passes over one filled level for every 20 anions, which in oxides usually puts it 0.2 to 0.7 eV under the highest, and with nitrogen can put it further. Its conduction edge passes over up to as many empty levels that are spread over fewer than ten atoms.", "run_times": ["r²SCAN and HSE06 on the channel's crystal (8 atoms): 8 s on 16 vCPUs (Intel Xeon).", "melt, quench and vibrations of the glass with PET-MAD, 6 runs (101 atoms): 1,711 to 2,421 s each on 4 vCPUs (AMD EPYC).", "r²SCAN relaxation of the glass in the DFT code, 6 runs (101 atoms): 161 to 929 s each on 16 vCPUs (AMD EPYC, Intel Xeon).", "levels of the glass in the DFT code, once with HSE06 and twice with dielectric-dependent PBE0, 6 runs (101 atoms): 604 to 1,437 s each on 16 vCPUs (AMD EPYC, Intel Xeon).", "melt and quench of the insulator on the channel with PET-MAD, 10 runs (274 atoms): 1,039 to 1,547 s each on 16 vCPUs (AMD EPYC).", "r²SCAN relaxation of the stack in the DFT code, 10 runs (370 atoms): 258 to 1,204 s each on 16 vCPUs (Intel Xeon)."]}